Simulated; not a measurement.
{"formula": "RaMg(CO3)2", "space_group": "R-3m", "property": "refractive index and optical absorption", "method": {"name": "r²SCAN by independent particles, moved to HSE06's gap, without excitons, local fields, phonons or spin–orbit coupling", "program": "dft", "known_error": "In our tests on 54 crystals with direct gaps over 1.2 eV, it missed the refractive index measured below the gap by 3% on average, while Abbe numbers were about a quarter too high, and absorption near the edge was often only half the measured."}, "notes": ["Local fields, which are strong in a molecule or a molecular ion, would lower the index most along its bonds, and can halve the birefringence, though they hardly changed a carbonate's.", "The onsets share the error of HSE06's gap. In our tests on 19 crystals other than halides to which it gave over 6 eV, HSE06 missed the measured gap, mostly an edge of absorption, by 0.65 eV on average, and was usually too narrow.", "Coordinates of k are in the reciprocal axes of the conventional cell.", "The remaining notes are on the crystal's structure and ground state.", "Nearly all the compounds of Ra from which the hull is built are copies of like elements' compounds, so a missing competing phase is likelier than usual.", "The gap in r²SCAN is typically 20 to 30% too narrow, by our tests."], "values": {"refractive_index_at_long_wavelengths": 1.65, "electronic_permittivity": 2.73, "refractive_index_at_589_nm": 1.67, "refractive_index_at_589_nm_by_polarisation": {"across c": 1.72, "along c": 1.56}, "birefringence_at_long_wavelengths": 0.155, "birefringence_at_589_nm": 0.163, "abbe_number": 72, "onset_of_direct_absorption_at_1_per_μm_eV": 7.5, "onset_above_band_gap_eV": 1.36, "onset_of_direct_absorption_at_10_per_μm_eV": 8.06, "direct_absorption_at_589_nm_per_μm": 0, "efficiency_of_an_ideal_solar_cell_0.5_μm_thick_by_direct_absorption_percent": 0.0}, "structure": {"cell": {"a": 5.076, "c": 16.905}, "sites": [["Ra", "3a", 0, 0, 0], ["Mg", "3b", 0, 0, 0.5], ["C", "6c", 0, 0, 0.2382], ["O", "18h", 0.146, 0.854, 0.2404]], "relaxed_in": "r²SCAN", "starting_structure": "a guess, made by putting other elements into another crystal's structure, with its cell estimated from like compounds, by learned potentials and a fit to DFT's volumes"}, "ground_state": {"method": "r²SCAN", "program": "dft", "energy_above_hull_meV_per_atom": 0, "magnetic_order": "none"}, "notes_on_the_results": {"notes": ["Every transition is moved up by 1.29 eV, which makes the least direct gap 6.23 eV, as in HSE06. The band gap in HSE06 is 6.14 eV, and without phonons nothing is absorbed between the two.", "The transition across r²SCAN's least direct gap, at the zone-boundary point k = (0, 0, 1.5), is forbidden or nearly so: its Kane energy 2|p|²/m is under 0.01 eV. The first transition at that point whose mean Kane energy is 1 eV or more lies 1.26 eV higher.", "Direct absorption that is under 1 per μm, but can still matter in a thick piece, begins at the least direct gap of 6.23 eV.", "Some polarisation reaches 1 per μm at 7.48 eV, and at 8.47 eV all of them do, a spread of 0.99 eV. By axis, it is first reached at 7.48 eV across c and 8.47 eV along c.", "Up to 13 eV, the mean ε₂, smoothed by 0.1 eV, has peaks of 4.3 at 9.0 eV, 3.0 at 9.9 eV and 1.8 at 11.2 eV.", "The remaining notes are on the crystal's structure and ground state.", "The crystal's relaxation began in space group R-3c with 20 atoms in the primitive cell, and ended within 0.03 Å of the higher symmetry of space group R-3m."]}, "run_times": {"this_property": ["HSE06 single point (10 atoms, 50 k-points): 5 s on 16 vCPUs (AMD EPYC).", "r²SCAN single point with independent-particle optics, 2 runs (10 atoms, 200 k-points): 13 s (1 k-point for the optics, 24 empty bands) and 3.5 min (34 empty bands, k·p interpolation between the k-points) on 4 vCPUs (Intel Xeon).", "Together these used 16 vCPU-minutes."]}}